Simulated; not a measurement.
{"material": "amorphous Ge₂₂Sb₁₄Sn₅Se₅₉", "family": "infrared chalcogenide glasses", "design": {"base": "Se", "second": "Ge", "second_percent": 22, "third": "Sn", "third_percent": 5, "fourth": "Sb", "fourth_percent": 14}, "nominal_atomic_percent": {"Ge": 22.0, "Sb": 14.0, "Se": 59.0, "Sn": 5.0}, "method": "One cell of this glass, which learned potentials quenched from the melt and DFT then relaxed. One cell's values scatter about the glass's. The melts were cooled under a load, which was chosen to bring six trial glasses near their measured densities. So fast a quench leaves more disorder than a real glass has, and the composition may really crystallise or unmix. VASP then calculated the cells in r²SCAN+rVV10 at one k-point, without spin. A cell counts as relaxed if no force is over 0.15 eV/Å. A learned potential proposes how the ions follow a strain or a field, and directions in which it slides are pinned. That can leave one cell's modulus a fifth too high. The moduli are Voigt's averages, an upper bound. Neighbours are counted within 0.4 Å of the sum of their covalent radii but not across four-membered rings, and their means are over the atoms. The mean bond length averages each kind of bond's median. The formation energy is from the elements' crystals and molecules, whose runs had their own cutoff and k-meshes, with no correction. The electrons' responses are plain r²SCAN's. The spectrum is of independent electrons on a finer mesh, with the empty bands raised by HSE06's shift. Tauc's line is fitted where α is 100,000 to 400,000 per cm. The index is at 1550 nm, from that spectrum alone. The index leaves out the defects' absorption, below the Tauc gap or under 0.25 eV in r²SCAN. A nearly gapless cell's index can be a fifth from the others'.", "check_against_measurements": {"summary": "Against measurements on chalcogenide films and glasses, this method's mean error, and its root-mean-square error in a change, were: density 3% low and 4% (32 cases, and 1 with no value); Young's modulus 14% low and 20% (32 cases); index 7% high and 11% (18 cases); dielectric constant κ 4% high and 24% (8 cases, and 2 with no value); Tauc gap 22% low and 29% (27 cases). Over amorphous materials of all sorts, they were 1% high and 2% for 50 bond lengths, and 1% high and 13% for 53 coordination numbers. Between like materials the Tauc gap did no better than predicting no change. There were too few cases to judge dielectric constant κ. No formation energy or thermal conductivity was compared.", "properties": {"density": {"bar": "met", "least_change_taken_as_resolved": "10%"}, "Young's modulus": {"bar": "missed, with an error in a change of 20%, against a bar of 13% and 44% for predicting no change", "least_change_taken_as_resolved": "22%"}, "refractive index": {"bar": "missed, with an error in a change of 11%, against a bar of 3.5% and 22% for predicting no change", "least_change_taken_as_resolved": "13%"}, "mean bond length": {"bar": "missed, with an error in a change of 2.7% among films, against a bar of 2% and 22% for predicting no change", "least_change_taken_as_resolved": "4%"}, "mean coordination number": {"bar": "missed, with an error in a change of 13% (15% among films), against a bar of 10% and 69% for predicting no change", "least_change_taken_as_resolved": "17%"}}, "failed": {"Tauc gap, between like materials": "an error in a change of 29%, against a bar of 9% and 24% for predicting no change"}}, "atoms_in_the_cell": {"Ge": 22, "Sb": 14, "Se": 59, "Sn": 5}, "density_g_per_cm3": 4.746, "youngs_modulus_gpa": 21.623, "mean_coordination": 2.66, "mean_bond_length_angstrom": 2.518, "formation_energy_ev_per_atom": -0.197, "static_dielectric_constant": 16.581, "refractive_index": 3.028, "tauc_gap_ev": 1.48, "bulk_modulus_gpa": 18.298, "shear_modulus_gpa": 8.297, "electronic_dielectric_constant": 8.717, "hse06_gap_between_levels_at_gamma_ev": 1.074, "failures": [], "structure_from_the_learned_potential": {"cubic_cell_side_angstrom": 14.34, "positions_angstrom": {"Ge": [[7.852, 3.927, 0.701], [5.316, 1.954, 0.143], [12.722, 5.649, 9.385], [0.846, 7.45, 13.185], [3.897, 7.679, 5.637], [12.123, 6.093, 3.787], [1.198, 3.308, 10.103], [2.408, 0.324, 0.199], [2.657, 11.785, 10.919], [13.799, 12.148, 2.983], [4.369, 8.804, 12.36], [7.894, 13.334, 0.043], [7.116, 11.896, 4.452], [10.031, 7.131, 1.244], [11.613, 7.236, 6.993], [9.209, 12.581, 11.187], [2.072, 1.031, 12.07], [3.215, 4.794, 13.506], [11.511, 13.764, 8.439], [9.179, 12.98, 2.222], [1.886, 0.375, 4.381], [6.987, 3.469, 7.872]], "Sb": [[3.962, 11.856, 3.45], [1.257, 5.583, 6.097], [6.78, 14.026, 8.338], [10.253, 10.534, 3.05], [12.057, 5.601, 13.126], [10.548, 10.632, 7.93], [9.669, 4.343, 5.985], [4.856, 6.709, 9.045], [0.583, 0.219, 8.414], [0.301, 3.506, 2.655], [14.011, 10.644, 5.994], [3.931, 6.804, 1.372], [11.657, 0.211, 13.925], [1.331, 11.378, 0.004]], "Se": [[6.84, 1.868, 1.957], [9.11, 10.495, 10.068], [4.701, 14.187, 13.726], [12.539, 2.614, 0.094], [9.767, 12.954, 7.103], [0.492, 11.452, 11.891], [14.171, 1.723, 11.185], [3.201, 2.89, 0.896], [6.949, 5.26, 9.458], [3.995, 0.153, 3.312], [3.13, 14.043, 10.29], [8.519, 8.958, 1.593], [1.756, 2.493, 7.972], [0.832, 5.177, 13.918], [10.746, 0.042, 10.633], [5.348, 1.819, 8.391], [9.64, 11.84, 13.366], [2.846, 10.561, 8.932], [6.032, 8.477, 10.634], [5.601, 8.104, 14.255], [12.49, 4.962, 7.08], [12.311, 7.996, 9.126], [3.887, 5.312, 5.852], [11.251, 14.258, 2.194], [9.487, 5.622, 3.015], [12.372, 8.591, 5.232], [13.15, 11.578, 0.757], [5.186, 12.002, 5.846], [0.904, 10.421, 3.702], [0.216, 0.065, 2.746], [8.661, 10.188, 5.13], [7.046, 13.713, 11.023], [1.766, 2.73, 4.706], [12.354, 7.291, 1.58], [6.333, 3.453, 12.964], [12.402, 3.315, 3.923], [12.647, 1.164, 7.401], [5.752, 8.296, 7.073], [13.055, 7.982, 12.33], [11.3, 4.495, 10.804], [4.421, 8.575, 3.522], [1.731, 13.325, 6.3], [9.18, 1.167, 13.718], [9.24, 2.719, 8.003], [0.697, 5.606, 9.898], [6.079, 5.421, 2.138], [6.251, 11.401, 2.281], [3.241, 3.182, 11.396], [1.772, 8.151, 6.602], [9.283, 6.811, 6.836], [2.56, 7.564, 11.482], [1.562, 8.789, 0.671], [7.001, 4.333, 5.603], [8.221, 13.946, 4.239], [0.719, 6.001, 3.54], [9.55, 6.368, 13.406], [4.249, 11.169, 12.613], [12.26, 12.268, 4.806], [12.776, 11.773, 8.856]], "Sn": [[5.014, 3.255, 3.608], [5.511, 10.72, 8.637], [7.519, 7.473, 3.876], [8.294, 1.884, 11.223], [10.616, 2.675, 1.985]]}}, "structure_relaxed_by_dft": {"cubic_cell_side_angstrom": 14.412, "positions_angstrom": {"Ge": [[8.051, 3.81, 0.782], [5.318, 2.072, 0.099], [12.816, 5.534, 9.667], [0.917, 7.419, 13.275], [3.95, 7.539, 5.547], [12.512, 6.31, 3.146], [1.278, 3.339, 10.209], [2.302, 0.096, 0.686], [2.776, 12.112, 10.777], [13.834, 12.108, 2.907], [4.359, 9.019, 12.248], [7.913, 13.338, 0.144], [6.893, 12.206, 4.461], [10.026, 7.471, 1.314], [11.722, 6.735, 7.029], [9.341, 12.505, 11.433], [2.344, 0.89, 12.307], [3.336, 4.905, 13.359], [11.503, 13.655, 8.616], [9.187, 12.985, 2.366], [1.834, 0.161, 4.308], [6.689, 3.498, 7.696]], "Sb": [[3.675, 11.319, 2.941], [0.996, 5.858, 5.871], [6.435, 14.151, 7.778], [9.962, 10.448, 3.391], [12.132, 5.9, 13.468], [10.526, 10.53, 8.085], [9.614, 4.12, 6.07], [4.716, 6.926, 8.942], [0.441, 0.315, 8.982], [0.397, 3.273, 2.847], [0.05, 11.21, 6.149], [3.681, 6.964, 1.183], [11.776, 0.284, 14.282], [1.892, 11.779, 14.403]], "Se": [[6.761, 1.855, 1.986], [9.46, 10.352, 10.434], [4.567, 14.389, 13.774], [12.46, 2.745, 0.457], [9.654, 12.865, 7.397], [0.716, 12.241, 11.881], [14.188, 1.799, 11.177], [3.361, 3.254, 0.853], [6.687, 5.256, 9.302], [3.705, 14.053, 2.907], [3.317, 14.349, 10.202], [8.314, 9.076, 1.752], [1.487, 2.503, 8.019], [0.874, 5.077, 13.721], [11.029, 14.194, 10.923], [4.969, 1.9, 7.884], [9.726, 11.845, 13.665], [2.925, 10.844, 8.805], [5.993, 8.52, 10.578], [5.433, 8.339, 14.231], [12.412, 4.493, 7.546], [12.383, 7.803, 9.055], [3.664, 5.226, 5.936], [11.316, 14.197, 2.411], [9.891, 5.824, 3.081], [12.901, 7.743, 5.263], [13.625, 11.616, 0.634], [5.078, 12.7, 5.933], [0.926, 10.501, 3.761], [0.05, 0.03, 2.783], [8.226, 10.377, 5.337], [7.342, 13.712, 11.112], [2.091, 2.477, 4.739], [12.192, 8.317, 1.531], [6.587, 3.416, 13.036], [12.679, 3.309, 4.315], [12.631, 0.977, 7.608], [5.73, 8.311, 6.916], [13.231, 8.042, 12.376], [11.468, 4.551, 11.283], [4.481, 8.43, 3.376], [1.659, 13.357, 6.362], [9.283, 1.108, 14.074], [8.888, 2.647, 8.103], [0.758, 5.631, 9.961], [6.413, 5.589, 1.825], [6.237, 11.596, 2.265], [3.375, 3.177, 11.409], [1.871, 8.269, 6.38], [9.37, 6.596, 6.883], [2.367, 8.032, 11.446], [1.56, 8.525, 0.841], [7.054, 4.283, 5.418], [8.307, 14.083, 4.333], [1.1, 5.808, 3.239], [9.607, 6.6, 13.571], [4.446, 11.414, 12.399], [12.387, 12.165, 4.858], [12.803, 11.665, 8.896]], "Sn": [[5.023, 3.672, 3.232], [5.564, 11.279, 8.382], [7.484, 7.216, 3.85], [8.666, 1.657, 11.428], [10.725, 2.668, 2.521]]}}, "run_times": ["melt and quench on a learned NEP in LAMMPS, and an anneal on PET-MAD-S 1.6, 6 runs (100 atoms): 1,146 to 1,485 s each on 4 vCPUs (AMD EPYC).", "r²SCAN+rVV10 relaxation in VASP, 6 runs (100 atoms): 583 to 2,507 s each on 16 vCPUs (AMD EPYC, Intel Xeon).", "r²SCAN response to a field in VASP, 4 runs (100 atoms): 938 to 5,186 s each on 16 vCPUs (AMD EPYC, Intel Xeon).", "r²SCAN+rVV10 force constants in VASP, 3 runs (100 atoms): 486 to 627 s each on 16 vCPUs (AMD EPYC, Intel Xeon).", "r²SCAN+rVV10 elastic constants in VASP, 6 runs (100 atoms): 813 to 1,473 s each on 16 vCPUs (AMD EPYC, Intel Xeon).", "HSE06 levels in VASP, 4 runs (100 atoms): 172 to 303 s each on 16 vCPUs (AMD EPYC).", "r²SCAN optical spectrum in VASP, 4 runs (100 atoms): 363 to 506 s each on 16 vCPUs (AMD EPYC, Intel Xeon).", "r²SCAN+rVV10 force constants in VASP, with no result: 287 s on 16 vCPUs (AMD EPYC)."]}